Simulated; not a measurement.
{"formula": "CsDyCdSe3", "space_group": "Cmcm", "property": "relaxed structure and ground state", "method": {"name": "B3LYP", "program": "our DFT code", "in_general": "The crystal is relaxed with density functional theory in our DFT code, a plane-wave PAW code, using B3LYP, a hybrid functional that was fitted to molecules, with a fifth of exact exchange, with spin. DFT starts from a learned potential's guess (PET-MAD or PET-OMat) where that lies near the starting structure, and from the starting structure too where the guess goes far. A few collinear magnetic orders are tried wherever a moment survives, and the relaxation keeps the starting symmetry unless such an order lowers it. All this is at 0 K, for perfectly ordered crystals, without zero-point energy, spin–orbit coupling, a Hubbard U or long-range dispersion forces. Here r²SCAN relaxes each crystal first and searches its magnetic orders. B3LYP then relaxes it again on a coarser k-mesh, and its energy is corrected to the usual mesh by the change that r²SCAN shows between the two. In HSE06, where we tested it, that leaves an error of about 2 meV per atom in an insulator, and up to 20 in a metal. Where both functionals give a crystal no moments and a gap of over 0.15 eV, and r²SCAN shows that the coarser mesh displaces its structure, that is corrected in the same way.", "caveats": ["Holding 4f in the core can leave false steps in formation energy against La and Lu, which keep it in the valence. We haven't measured them in B3LYP. A frozen 4f shell overstates the lanthanides' contraction. In our r²SCAN tests against measured cells, insulators' volumes were typically 2% too large with Pr or Nd and 1 to 2% too small with Dy to Tm, against 0.5% too large with Y, La or Lu.", "Our PAW files hold the 4f electrons of Dy in the core, as those of a trivalent ion, so its 4f moments and levels are left out unless a method treats that shell by name."]}, "notes": ["Dy is calculated as trivalent, with its 4f electrons held in the core, so their moment and levels are left out. Its PAW file is pslibrary's, regenerated by Quantum ESPRESSO 7.5's atomic code with an added f projector that was set by agreement with VASP.", "Holding 4f in the core can leave false steps in formation energy against La and Lu, which keep it in the valence. We haven't measured them in B3LYP. A frozen 4f shell overstates the lanthanides' contraction. In our r²SCAN tests against measured cells, insulators' volumes were typically 2% too large with Pr or Nd and 1 to 2% too small with Dy to Tm, against 0.5% too large with Y, La or Lu."], "structure": {"cell": {"a": 4.356, "b": 16.63, "c": 11.379}, "sites": [["Cs", "4c", 0, 0.2591, 0.25], ["Dy", "4a", 0, 0, 0], ["Cd", "4c", 0, 0.5409, 0.25], ["Se", "4c", 0, 0.9432, 0.25], ["Se", "8f", 0, 0.3855, 0.5463]], "relaxed_in": "B3LYP", "starting_structure": "a measured one from the Crystallography Open Database", "before_relaxation": {"space_group": "Cmcm", "cell": {"a": 4.242, "b": 15.827, "c": 11.083}, "sites": [["Cs", "4c", 0, 0.2574, 0.25], ["Dy", "4a", 0, 0, 0], ["Cd", "4c", 0, 0.5417, 0.25], ["Se", "4c", 0, 0.9402, 0.25], ["Se", "8f", 0, 0.3798, 0.5453]]}}, "values": {"volume_Å3_per_atom": 34.35, "density_g_per_cm3": 5.2, "formation_energy_eV_per_atom": -1.588, "band_gap_eV": 3.27, "least_direct_gap_eV": 3.27, "magnetic_order_without_4f_moments": "none"}, "measured": ["Measured at 153 K: a = 4.242 Å, b = 15.827 Å and c = 11.083 Å (Mitchell et al., Inorganic Chemistry, 2003; COD 4313794). The relaxed volume is 10.8% larger. In the measured cell, the relaxed fractional coordinates put every atom within 0.10 Å of its measured place."], "notes_on_the_results": {"notes": ["Relaxed CsDyCdSe₃: space group Cmcm, 12 atoms in the primitive cell, 34.35 Å³ per atom, 5.20 g/cm³", "Neighbours: Cs has 8 Se (2 at 3.76, 2 at 3.97 and 4 at 3.99 Å). Dy has 6 Se (4 at 2.94 and 2 at 3.00 Å) [DySe₆ octahedron, angles 84 to 96°]. Cd has 4 Se (2 at 2.62 and 2 at 2.72 Å) [CdSe₄ tetrahedron, angles 106 to 124°]. Se1 has 2 Cd at 2.72 Å (107° apart), 2 Dy at 3.00 Å and 2 Cs at 3.76 Å. Se2 has 1 Cd at 2.62 Å, 2 Dy at 2.94 Å and 3 Cs (1 at 3.97 and 2 at 3.99 Å). The shortest Dy–Cd distance is 3.65 Å.", "Formation energy: −1.588 eV per atom, from bcc Cs (space group Im-3m), hcp Dy (space group P6_3/mmc, with weak antiferromagnetic 5d moments in B3LYP), hcp Cd (space group P6_3/mmc) and trigonal Se (space group P3_121).", "Magnetism: no moments. Dy's 4f moment is left out, since its 4f electrons are held in the core.", "r²SCAN had relaxed the crystal to 31.97 Å³ per atom.", "Band gap (B3LYP): 3.27 eV, direct, at Γ. On this structure r²SCAN's gap is 2.57 eV, and direct."]}, "run_times": {"this_calculation": ["Our DFT code, r²SCAN single point, 4 runs (12 atoms): from 8 s (20 k-points) to 32 s (24 k-points, spin-polarised) on 4 vCPUs (AMD EPYC), summing to 72 s.", "Our DFT code, r²SCAN relaxation (12 atoms, 24 k-points, 5 steps): 25 s on 4 vCPUs (AMD EPYC).", "Our DFT code, B3LYP relaxation (12 atoms, 20 k-points, 8 steps): 10 min on 16 vCPUs (AMD EPYC).", "Our DFT code, r²SCAN single point with band energies (12 atoms, 24 k-points, bands at 49 k-points): 7 s on 16 vCPUs (AMD EPYC).", "Our DFT code, r²SCAN single point with band energies (12 atoms, 24 k-points, bands at 4 k-points): 11 s on 4 vCPUs (AMD EPYC).", "Our DFT code, B3LYP single point with band energies (12 atoms, 24 k-points, bands at 1 k-point): 88 s on 16 vCPUs (AMD EPYC).", "Together these used 3.2 vCPU-hours."]}}